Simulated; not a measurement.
{"series": "Capture at the levels of Ca_Ga–Sc_Ga in wurtzite GaN", "what_changes": "the charge", "about": "These values are gathered from the members' own records, and the series may have further members that aren't given here. A pair of members is compared in the methods that have both. The methods disagree on it if two put it in opposite orders, each by more than any stated margin, and it's otherwise too close to tell if one is within that margin. Signs are counted likewise. A percentage is null where the mean size is within the margin. Agreement between methods doesn't show that they're right.", "quantities": [{"quantity": "the level above the valence band, in eV", "methods_and_checks": ["DFT, in supercells of 120 to 224 sites, with the screened hybrid HSE06, r²SCAN with 1/ε∞ of exact exchange (DD-r²SCAN), the middle-range hybrid HISS and plain r²SCAN. Each has its own band edges and its own curves, along the line between the two charges' minima. A small v is a vacancy. HSE06's levels passed their lab check, missing 55 measured ones, mostly in Si, Ge and GaN, by 0.13 eV on average (10% of the gap), while HISS's and r²SCAN's failed it. HSE06's differences within a host missed by 0.14 eV, nearly their own mean size, its only three in oxides were about 0.4 eV too shallow, and no gate oxide or silicon nitride was checked."], "members": [{"member": "(+1/0)", "note": "Its own record has further notes. It's outside the gap in r²SCAN.", "HSE06": 0.07, "DD-r²SCAN": 0.35, "HISS": 0.4, "r²SCAN": -0.19}, {"member": "(0/-1)", "note": "Its own record has further notes.", "HSE06": 0.5, "DD-r²SCAN": 0.79, "HISS": 0.86, "r²SCAN": 0.17}], "agreement": {"margin": 0.03, "all methods": {"on_each_pair's_order": {"disagree": 0}}, "DD-r²SCAN against HSE06": {"on_each_member's_sign": {"agree": 2, "disagree": 0}, "on_each_pair's_order": {"disagree": 0}, "mean_difference": 0.285, "mean_absolute_difference_as_percent_of_the_mean_size": 100.0, "mean_absolute_difference_in_changes_between_members_as_percent_of_their_mean_size": 2.3}, "HISS against HSE06": {"on_each_member's_sign": {"agree": 2, "disagree": 0}, "on_each_pair's_order": {"disagree": 0}, "mean_difference": 0.345, "mean_absolute_difference_as_percent_of_the_mean_size": 121.1, "mean_absolute_difference_in_changes_between_members_as_percent_of_their_mean_size": 7.0}, "r²SCAN against HSE06": {"on_each_pair's_order": {"disagree": 0}, "mean_difference": -0.295, "mean_absolute_difference_as_percent_of_the_mean_size": 103.5, "mean_absolute_difference_in_changes_between_members_as_percent_of_their_mean_size": 16.3}}}, {"quantity": "the mean of the two charges' relaxation energies, in eV", "methods_and_checks": ["DFT, in supercells of 120 to 224 sites, with the screened hybrid HSE06, r²SCAN with 1/ε∞ of exact exchange (DD-r²SCAN), the middle-range hybrid HISS and plain r²SCAN. Each has its own band edges and its own curves, along the line between the two charges' minima. A small v is a vacancy. These missed their lab check: 20 in HSE06, mostly in GaN, were too large by 0.17 eV on average (53% of their mean), as an offset and not a factor, though changes within a host were good to 28%."], "members": [{"member": "(+1/0)", "note": "Its own record has further notes. HSE06's and DD-r²SCAN's rest on an extended curve.", "HSE06": 0.53, "DD-r²SCAN": 0.59, "HISS": 0.72, "r²SCAN": 0.17}, {"member": "(0/-1)", "note": "Its own record has further notes. HSE06's, DD-r²SCAN's and r²SCAN's rest on an extended curve.", "HSE06": 0.56, "DD-r²SCAN": 0.62, "HISS": 0.72, "r²SCAN": 0.24}], "agreement": {"margin": 0.03, "all methods": {"on_each_member's_sign": {"agree": 2, "disagree": 0}, "on_each_pair's_order": {"agree": 0, "disagree": 0}}, "DD-r²SCAN against HSE06": {"on_each_member's_sign": {"agree": 2, "disagree": 0}, "on_each_pair's_order": {"agree": 0, "disagree": 0}, "mean_difference": 0.06, "mean_absolute_difference_as_percent_of_the_mean_size": 11.0, "mean_absolute_difference_in_changes_between_members_as_percent_of_their_mean_size": 0.0}, "HISS against HSE06": {"on_each_member's_sign": {"agree": 2, "disagree": 0}, "on_each_pair's_order": {"agree": 0, "disagree": 0}, "mean_difference": 0.175, "mean_absolute_difference_as_percent_of_the_mean_size": 32.1, "mean_absolute_difference_in_changes_between_members_as_percent_of_their_mean_size": 100.0}, "r²SCAN against HSE06": {"on_each_member's_sign": {"agree": 2, "disagree": 0}, "on_each_pair's_order": {"agree": 0, "disagree": 0}, "mean_difference": -0.34, "mean_absolute_difference_as_percent_of_the_mean_size": 62.4, "mean_absolute_difference_in_changes_between_members_as_percent_of_their_mean_size": 133.3}}}, {"quantity": "the classical barrier to capturing a hole, in eV, where the level is in the gap and the curves give one under 2.5", "methods_and_checks": ["DFT, in supercells of 120 to 224 sites, with the screened hybrid HSE06, r²SCAN with 1/ε∞ of exact exchange (DD-r²SCAN), the middle-range hybrid HISS and plain r²SCAN. Each has its own band edges and its own curves, along the line between the two charges' minima. A small v is a vacancy. These missed their lab check: half of 16 in HSE06 were 0.12 to 2.3 eV where the measured activation energy is under 0.09, so a high one doesn't show that the real capture is slow."], "members": [{"member": "(+1/0)", "note": "Its own record has further notes. HSE06's and DD-r²SCAN's rest on an extended curve.", "DD-r²SCAN": 0.02, "HISS": 0.03}, {"member": "(0/-1)", "note": "Its own record has further notes. HSE06's, DD-r²SCAN's, HISS's and r²SCAN's rest on an extended curve.", "HSE06": 0.0, "DD-r²SCAN": 0.02, "HISS": 0.01, "r²SCAN": 0.0}]}]}